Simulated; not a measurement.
{"formula": "ZnGaAlO4", "space_group": "Imma", "property": "relaxed structure and formation energy", "method": {"name": "r²SCAN", "program": "dft", "known_error": "On oxides and halides in our tests, it missed measured formation enthalpies by 0.07 eV per atom and volumes by 1% on average. Its competing phases and elements may have used one too. Put on one zero, their energies agreed within 0.13 meV per atom in nine of ten, but about one magnetic run in fifty ended in another state."}, "notes": ["A learned potential took the relaxation's first steps, and DFT finished it. No distortion of lower symmetry was looked for, except any that an order of spins or orbitals brings, so the crystal may be unstable against one.", "The hull is built from a list of measured and predicted phases of these elements, in the same method. Most of those were relaxed by a learned potential and then loosely by DFT, which in a few left the potential's cell as it was.", "A label such as O1 counts that element's sites, in the structure's order.", "Our list of phases has no other structure of this formula, so none was compared.", "The gap in r²SCAN is typically 20 to 30% too narrow, by our tests."], "values": {"formation_energy_eV_per_atom": -2.447, "energy_above_hull_meV_per_atom": 8, "cohesive_energy_eV_per_atom": 5.2, "band_gap_eV": 3.93, "gap_is_direct": false, "least_direct_gap_eV": 3.98, "density_g_per_cm3": 5.44, "volume_Å3_per_atom": 9.87, "magnetic_order": "none", "dimensions_of_bonding": 3, "is_polar": false, "nearest_neighbours_Å": {"Al–O": 1.91, "Zn–O": 1.96, "Ga–O": 1.98}, "neighbours": {"Zn": "4 O (2 at 1.96 and 2 at 1.97 Å) [ZnO₄ tetrahedron, angles 105 to 113°]", "Ga": "6 O (4 at 1.98 and 2 at 1.99 Å) [GaO₆ octahedron, angles 82 to 98°]", "Al": "6 O (2 at 1.91 and 4 at 1.93 Å) [AlO₆ octahedron, angles 83 to 97°]", "O1": "2 Al at 1.93 Å, 1 Zn at 1.97 Å and 1 Ga at 1.99 Å", "O2": "1 Al at 1.91 Å, 1 Zn at 1.96 Å and 2 Ga at 1.98 Å"}, "shortest_distances_of_other_pairs_Å": {"Al–Al": 2.88, "Ga–Al": 2.9, "Ga–Ga": 2.92, "Zn–Ga": 3.39, "Zn–Al": 3.41, "Zn–Zn": 3.52}, "lowest_mixture_of_other_formulas": [{"formula": "ZnAl2O4", "space_group": "Fd-3m", "share_of_atoms": 0.5, "formation_energy_eV_per_atom": -2.897, "structure_is_from": "the Materials Project"}, {"formula": "ZnGa2O4", "space_group": "Fd-3m", "share_of_atoms": 0.5, "formation_energy_eV_per_atom": -2.012, "structure_is_from": "the Materials Project"}], "energy_above_that_mixture_meV_per_atom": 8}, "structure": {"cell": {"a": 5.76, "b": 5.835, "c": 8.22}, "sites": [["Zn", "4e", 0, 0.25, 0.6266], ["Ga", "4a", 0, 0, 0], ["Al", "4c", 0.25, 0.25, 0.25], ["O", "8h", 0, 0.0309, 0.2414], ["O", "8i", 0.2298, 0.25, 0.0176]], "relaxed_in": "r²SCAN", "before_relaxation": {"source": "a calculated one from the Alexandria database", "space_group": "Imma", "cell": {"a": 5.838, "b": 5.913, "c": 8.334}, "sites": [["Zn", "4e", 0, 0.25, 0.6265], ["Ga", "4a", 0, 0, 0], ["Al", "4c", 0.25, 0.25, 0.25], ["O", "8h", 0, 0.0318, 0.2417], ["O", "8i", 0.2299, 0.25, 0.0184]]}}, "notes_on_the_results": {"notes": ["Through its 4 O, Zn shares corners with 6 Ga and 6 Al. Through its 6 O, Ga shares edges with 2 Ga and 4 Al, and corners with 6 Zn. Through its 6 O, Al shares edges with 4 Ga and 2 Al, and corners with 6 Zn.", "The formation energy is relative to hcp Zn, α-Ga, fcc Al and O₂ molecules.", "No moments survive from a start with parallel spins.", "The band gap is indirect, from a point near k = (0.49, 0, 0) to Γ. The least direct gap lies at Γ. Here k is in the reciprocal axes of the conventional cell."]}, "run_times": {"relaxation_and_ground_state": ["The learned potential PET-MAD, first guess at the structure, which DFT may not use (14 atoms): 10 s on 4 vCPUs (Intel Xeon).", "r²SCAN single point, 2 runs (14 atoms): 6 s (4×4×4 k-mesh, spin-polarised) and 10 s (300 k-points) on 4 vCPUs (AMD EPYC).", "r²SCAN relaxation (14 atoms, 4×4×4 k-mesh, 5 steps): 8 s on 4 vCPUs (Intel Xeon 6975P-C).", "r²SCAN single point with band energies, 3 runs (14 atoms, 4×4×4 k-mesh): from 5 s (bands at 10 k-points) to 9 s (bands at 93 k-points) on 4 vCPUs, summing to 20 s.", "Together these used 3.6 vCPU-minutes."]}}